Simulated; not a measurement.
{"material": "amorphous Si₅₃Y₂₄Sr₁₇La₆ oxynitride with 18% N", "family": "silicate glasses and oxynitrides", "design": {"base": "Si", "second": "Sr", "second_percent": 17, "third": "Y", "third_percent": 24, "fourth": "La", "fourth_percent": 6, "nitrogen": 18}, "nominal_atomic_percent": {"La": 2.36, "N": 10.92, "O": 49.73, "Si": 20.86, "Sr": 6.69, "Y": 9.44}, "method": "One cell of this glass, which learned potentials quenched from the melt and DFT then relaxed. One cell's values scatter about the glass's. Springs kept the hot anions from pairing. So fast a quench leaves more disorder than a real glass has, and the composition may really crystallise or unmix. VASP then calculated the cells in r²SCAN+rVV10 at one k-point, without spin. A cell counts as relaxed if no force is over 0.15 eV/Å. A learned potential proposes how the ions follow a strain or a field, and directions in which it slides are pinned. That can leave one cell's modulus a fifth too high. The moduli are Voigt's averages, an upper bound. Neighbours are counted within 1.32 times the cation's usual distance to its three nearest anions, and their means are over the cations. The mean bond length averages each kind of bond's median. The formation energy is from the elements' crystals and molecules, whose runs had their own cutoff and k-meshes, with no correction. The electrons' responses are plain r²SCAN's. The spectrum is of independent electrons on a finer mesh, with the empty bands raised by HSE06's shift. Tauc's line is fitted where α is 30,000 to 200,000 per cm, and no gap is given where it ends well below the cells' lowest transitions. The index is at 633 nm, from ε∞ in a finite field, with that spectrum's dispersion.", "check_against_measurements": {"summary": "Against measurements on dense films and bulk glasses of oxides and oxynitrides, this method's mean error, and its root-mean-square error in a change, were: density 1% low and 5% (45 cases); Young's modulus 18% low and 21% (29 cases); index 1% high and 3% (34 cases); dielectric constant κ 3% low and 37% (76 cases); Tauc gap 13% low and 23% (31 cases, and 1 with no value). Over amorphous materials of all sorts, they were 1% high and 2% for 50 bond lengths, and 1% high and 13% for 53 coordination numbers. No formation energy or thermal conductivity was compared.", "properties": {"density": {"bar": "met", "least_change_taken_as_resolved": "12%"}, "Young's modulus": {"bar": "missed, with an error in a change of 21% (23% among films), against a bar of 11% and 64% for predicting no change", "least_change_taken_as_resolved": "26%"}, "refractive index": {"bar": "missed, with an error in a change of 4.1% among films, against a bar of 3.5% and 19% for predicting no change", "least_change_taken_as_resolved": "7%"}, "dielectric constant κ": {"bar": "missed, with an error in a change of 37% (45% among films), against a bar of 15% and 90% for predicting no change", "least_change_taken_as_resolved": "57%"}, "Tauc gap": {"bar": "missed, with an error in a change of 23%, against a bar of 9% and 39% for predicting no change", "least_change_taken_as_resolved": "26%"}, "mean bond length": {"bar": "missed, with an error in a change of 2.7% among films, against a bar of 2% and 22% for predicting no change", "least_change_taken_as_resolved": "4%"}, "mean coordination number": {"bar": "missed, with an error in a change of 13% (15% among films), against a bar of 10% and 69% for predicting no change", "least_change_taken_as_resolved": "17%"}}}, "atoms_in_the_cell": {"La": 3, "N": 11, "O": 51, "Si": 21, "Sr": 6, "Y": 10}, "density_g_per_cm3": 3.995, "youngs_modulus_gpa": 96.028, "mean_coordination": 5.45, "mean_bond_length_angstrom": 2.153, "formation_energy_ev_per_atom": -3.017, "bulk_modulus_gpa": 83.918, "shear_modulus_gpa": 36.672, "failures": [], "structure_from_the_learned_potential": {"cubic_cell_side_angstrom": 11.234, "positions_angstrom": {"La": [[3.8, 4.279, 3.36], [5.02, 11.1, 7.236], [8.601, 0.228, 8.916]], "N": [[10.949, 11.201, 9.765], [9.485, 6.817, 4.509], [2.421, 8.442, 1.485], [5.32, 8.643, 6.773], [5.904, 4.146, 1.948], [0.405, 0.453, 4.884], [8.428, 2.932, 1.355], [5.974, 2.095, 11.157], [9.774, 9.616, 4.258], [6.655, 1.725, 3.216], [10.347, 4.469, 10.858]], "O": [[1.52, 2.259, 10.028], [3.616, 3.316, 0.539], [0.685, 10.218, 2.707], [6.172, 3.942, 6.773], [4.531, 10.122, 10.249], [0.93, 9.105, 5.258], [0.118, 9.024, 0.293], [3.837, 1.947, 3.207], [9.035, 4.928, 6.299], [4.673, 6.054, 7.382], [4.231, 2.022, 8.63], [5.276, 0.901, 5.242], [8.209, 0.549, 11.22], [6.308, 8.343, 4.126], [2.833, 10.16, 6.61], [9.378, 8.85, 9.804], [1.046, 1.769, 6.977], [0.474, 4.654, 6.721], [0.727, 8.851, 9.024], [3.596, 4.026, 6.098], [8.389, 0.464, 5.015], [1.215, 2.99, 4.458], [11.13, 7.807, 2.608], [8.372, 5.65, 9.425], [9.892, 3.586, 8.325], [5.858, 7.644, 9.903], [5.246, 5.489, 4.754], [3.334, 7.86, 8.612], [9.538, 5.247, 2.033], [2.629, 6.506, 11.085], [6.914, 9.827, 9.254], [7.686, 9.472, 6.188], [4.275, 6.617, 2.082], [5.143, 10.912, 2.728], [1.902, 5.525, 2.09], [9.697, 7.266, 7.317], [2.328, 4.882, 9.125], [0.079, 3.235, 1.693], [6.973, 1.318, 7.641], [7.365, 6.966, 6.273], [3.327, 9.275, 4.109], [8.182, 2.924, 9.934], [1.967, 0.184, 0.318], [6.239, 9.198, 0.771], [2.828, 7.559, 6.122], [2.287, 11.183, 9.111], [10.159, 2.69, 5.811], [5.508, 4.526, 10.371], [7.841, 3.899, 3.912], [8.582, 8.171, 2.272], [9.864, 10.538, 6.973]], "Si": [[2.575, 9.067, 5.444], [8.963, 10.362, 5.62], [10.831, 9.515, 10.007], [4.1, 7.62, 7.187], [4.974, 4.865, 6.201], [7.681, 2.058, 0.101], [9.884, 3.898, 1.198], [5.276, 3.59, 0.488], [5.151, 1.052, 3.578], [2.787, 6.761, 1.467], [1.206, 0.665, 10.161], [0.843, 8.877, 1.791], [5.924, 9.219, 10.431], [0.135, 10.21, 4.277], [9.664, 8.076, 3.463], [0.425, 2.006, 5.451], [6.569, 8.351, 5.7], [10.253, 3.996, 6.808], [9.214, 4.27, 9.646], [8.997, 6.547, 6.049], [7.193, 3.182, 2.602]], "Sr": [[7.685, 10.679, 2.287], [1.534, 1.356, 2.606], [9.484, 6.967, 0.38], [0.93, 6.765, 7.733], [7.176, 6.125, 3.237], [11.211, 5.029, 3.74]], "Y": [[1.489, 4.223, 11.157], [0.831, 10.82, 7.314], [3.93, 1.156, 10.64], [7.338, 2.267, 5.38], [2.568, 9.122, 10.338], [6.179, 3.037, 8.75], [2.413, 3.232, 7.78], [4.711, 8.839, 2.578], [7.83, 7.715, 8.548], [4.208, 6.056, 9.693]]}}, "structure_relaxed_by_dft": {"cubic_cell_side_angstrom": 11.213, "positions_angstrom": {"La": [[3.752, 4.261, 3.392], [5.026, 11.105, 7.272], [8.588, 0.225, 8.907]], "N": [[10.932, 11.174, 9.743], [9.457, 6.789, 4.504], [2.408, 8.418, 1.442], [5.321, 8.622, 6.787], [5.901, 4.15, 1.964], [0.426, 0.46, 4.84], [8.421, 2.917, 1.361], [5.974, 2.101, 11.151], [9.759, 9.591, 4.26], [6.633, 1.743, 3.236], [10.312, 4.473, 10.817]], "O": [[1.523, 2.268, 9.992], [3.612, 3.318, 0.546], [0.68, 10.197, 2.682], [6.174, 3.946, 6.743], [4.528, 10.147, 10.22], [0.929, 9.101, 5.266], [0.067, 9.001, 0.299], [3.82, 1.944, 3.233], [8.983, 4.879, 6.282], [4.669, 6.034, 7.4], [4.259, 2.043, 8.613], [5.261, 0.899, 5.266], [8.192, 0.521, 0.005], [6.318, 8.353, 4.123], [2.866, 10.155, 6.563], [9.335, 8.842, 9.759], [1.056, 1.774, 6.945], [0.46, 4.661, 6.651], [0.718, 8.825, 9.005], [3.603, 4.018, 6.07], [8.34, 0.436, 5.014], [1.245, 3.001, 4.424], [11.109, 7.783, 2.615], [8.288, 5.578, 9.348], [9.887, 3.546, 8.287], [5.846, 7.647, 9.908], [5.217, 5.527, 4.748], [3.338, 7.853, 8.636], [9.506, 5.253, 2.015], [2.568, 6.383, 11.109], [6.882, 9.835, 9.206], [7.704, 9.407, 6.219], [4.313, 6.62, 2.008], [5.129, 10.89, 2.757], [1.929, 5.542, 2.218], [9.66, 7.205, 7.317], [2.317, 4.881, 9.079], [0.087, 3.252, 1.672], [6.983, 1.348, 7.642], [7.327, 6.917, 6.25], [3.301, 9.16, 4.063], [8.196, 2.873, 9.911], [1.98, 0.179, 0.295], [6.248, 9.228, 0.766], [2.818, 7.538, 6.147], [2.291, 11.181, 9.059], [10.151, 2.673, 5.764], [5.516, 4.535, 10.372], [7.85, 3.908, 3.912], [8.552, 8.155, 2.273], [9.863, 10.533, 6.961]], "Si": [[2.58, 9.031, 5.427], [8.948, 10.324, 5.62], [10.795, 9.492, 9.984], [4.097, 7.603, 7.207], [4.974, 4.877, 6.192], [7.676, 2.037, 0.114], [9.861, 3.9, 1.183], [5.277, 3.594, 0.509], [5.142, 1.054, 3.604], [2.783, 6.743, 1.488], [1.202, 0.673, 10.123], [0.833, 8.845, 1.775], [5.916, 9.232, 10.408], [0.138, 10.192, 4.255], [9.642, 8.053, 3.461], [0.452, 2.006, 5.412], [6.555, 8.324, 5.702], [10.23, 3.975, 6.769], [9.192, 4.24, 9.602], [8.96, 6.5, 6.035], [7.187, 3.186, 2.609]], "Sr": [[7.674, 10.674, 2.311], [1.536, 1.359, 2.56], [9.376, 6.957, 0.37], [0.914, 6.725, 7.742], [7.132, 6.121, 3.211], [11.165, 5.02, 3.743]], "Y": [[1.475, 4.228, 11.123], [0.847, 10.794, 7.273], [3.929, 1.189, 10.622], [7.356, 2.279, 5.389], [2.557, 9.154, 10.301], [6.206, 3.081, 8.736], [2.435, 3.219, 7.756], [4.734, 8.818, 2.558], [7.78, 7.707, 8.496], [4.192, 6.053, 9.736]]}}, "run_times": ["melt and quench on the learned potential PET-MAD-S 1.6 (with VASP's single points, to correct its pressure), 6 runs (99 to 104 atoms): 5,600 to 6,620 s each on 4 vCPUs (AMD EPYC).", "r²SCAN+rVV10 relaxation in VASP, 6 runs (99 to 104 atoms): 480 to 1,334 s each on 16 vCPUs (AMD EPYC).", "r²SCAN response to a field in VASP, 4 runs (99 to 104 atoms): 1,636 to 2,183 s each on 16 vCPUs (AMD EPYC, Intel Xeon).", "r²SCAN+rVV10 force constants in VASP, 4 runs (99 to 104 atoms): 671 to 975 s each on 16 vCPUs (AMD EPYC).", "r²SCAN+rVV10 elastic constants in VASP, 6 runs (99 to 104 atoms): 878 to 1,737 s each on 16 vCPUs (AMD EPYC, Intel Xeon).", "HSE06 levels in VASP, 4 runs (99 to 104 atoms): 270 to 319 s each on 16 vCPUs (AMD EPYC, Intel Xeon).", "r²SCAN optical spectrum in VASP, 4 runs (99 to 104 atoms): 535 to 1,151 s each on 16 vCPUs (AMD EPYC)."]}